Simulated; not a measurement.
{"formula": "BaZrS3", "space_group": "Pnma", "property": "band gap under pressure", "method": {"name": "r²SCAN+rVV10, from cells of slightly less and more volume with the shape and atoms relaxed, at 0 K", "program": "dft", "known_error": "In our tests of r²SCAN on nine mostly stiff crystals without moments, the gap's dE/d ln V was on average 1.0 eV from the measured one and its dE/dP 7 meV per GPa, though a soft crystal's error per GPa can be many times that."}, "notes": ["The remaining notes are on the crystal's structure and ground state.", "The gap in r²SCAN+rVV10 is typically 20 to 30% too narrow, by our tests."], "values": {"gap_slope_with_pressure_meV_per_GPa": -17.3, "gap_slope_with_log_volume_eV": 1.36, "least_direct_gap_slope_with_log_volume_eV": 1.36, "hydrostatic_bulk_modulus_GPa": 78.5}, "structure": {"cell": {"a": 7.098, "b": 9.993, "c": 7.011}, "sites": [["Ba", "4c", 0.0467, 0.25, 0.4902], ["Zr", "4a", 0, 0, 0], ["S", "4c", 0.4951, 0.25, 0.5633], ["S", "8d", 0.2105, 0.533, 0.7105]], "relaxed_in": "r²SCAN+rVV10", "starting_structure": "a calculated one from the Materials Project"}, "ground_state": {"method": "r²SCAN+rVV10", "program": "dft", "energy_above_hull_meV_per_atom": 0, "band_gap_eV": 1.33, "magnetic_order": "none"}, "notes_on_the_results": {"notes": ["With 2% less and more volume (steps of 0.02 in ln V), and the shape and atoms relaxed, the pressure changes by +1.63 and −1.51 GPa, which is a bulk modulus of 78.5 GPa. Each 1% of volume changes a by 0.36%, b by 0.29% and c by 0.35%.", "The r²SCAN+rVV10 gap changes by −29 meV when squeezed and by +25 meV when stretched, so dE/d ln V is 1.36 eV and dE/dP is −17.3 meV per GPa.", "The gap stays direct, so the least direct gap has nearly the same slope."]}, "run_times": {"this_property": ["r²SCAN+rVV10 relaxation in a fixed cell, 8 runs (20 atoms, 90 k-points): from 10 s (1 step) to 24 s (4 steps) on 16 vCPUs (AMD EPYC), summing to 2.3 min.", "r²SCAN+rVV10 single point with band energies, 3 runs (20 atoms, 24 k-points, bands at 33 k-points): 8 to 10 s each on 16 vCPUs (AMD EPYC), summing to 26 s.", "Together these used 44 vCPU-minutes."]}}